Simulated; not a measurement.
{"material": "GaN with Mg on 25% of the cation sites and Hf on 25% of the cation sites, stress-free", "series": ["GaN with 12 Mg on cation sites and 12 X on cation sites, in a cell of 48 formula units, stress-free: the element X changes", "GaN with n Mg on cation sites and n Hf on cation sites, in a cell of 48 formula units, stress-free: the number n changes", "GaN with 12 X on cation sites and 12 Hf on cation sites, in a cell of 48 formula units, stress-free: the element X changes"], "method": "Plane-wave PAW DFT in our DFT code, with static nuclei, in a neutral periodic cell of 48 formula units, Ga24Mg12Hf12N48. Structures were searched with the learned potential PET-MAD, which also proposed the steps, and relaxed on r²SCAN+rVV10's forces at the k-point (¼, ¼, ¼). Values in r²SCAN, PBEsol and LDA are each relaxed again in that functional, on its own lattice, and HSE06's are single points on the r²SCAN+rVV10 structures. Energies, gaps and charges are taken on four k-points that include Γ, after a search for lower electronic states, which also tries spin in the main method, and in the others if the gap is narrow. A gap is between the last filled and the first empty level there, a defect's included. The smooth cutoff is centred at 570 eV, or 510 eV in HSE06. The cell's size and c/a are free, and it keeps its hexagonal shape. The cations are in one fixed quasi-random arrangement. Coordinations are Hoppe's effective ones, with their weighted bond lengths. The dopants' and vacancies' sites aren't searched again in the reversed state, so it can differ in energy. Uniform reversal is a climbing elastic band on which the columns of atoms along c are held in step. The atoms are otherwise free. A barrier is its top over the starting state. That top wasn't tested for a second unstable direction, so a lower way may lie beside it. The polarisation is half the charge that a reversal moves along c, by Berry phases. Those phases, and the images' and the reversed state's energies, are at (¼, ¼, ¼). The steepest slope is the field along c at which the band's own path would run downhill throughout. Nothing is relaxed in a field, so it only estimates the intrinsic coercive field. Real films switch by nuclei and moving walls, at lower fields. The free path holds no atoms, and its barrier depends on the cell's size. It was searched with PET-MAD, on which its way between the saddles rests. The other methods have only the saddle that is highest in the main one.", "known_errors": ["The checks against measurements give mean differences, for r²SCAN+rVV10 unless another method is named. Our marks were set beforehand. A value's is in brackets, and changes between compositions or stresses have to be within 50% of their size, with 80% going the right way.", "The polarisation, against the remanent one of AlScN, AlBN, AlYN, AlGdN, GaScN and ZnMgO films: 7% off on 15 values (mark 10%); the changes are 37% off; 6 of 6 go the right way. This met our marks.", "The steepest slope of a uniform reversal's energy against its polarisation, in stress-free cells, against alloy films' coercive fields: 4.0 times as large on 9 values (mark 50%). This missed our marks. In clamped AlScN it's 6 times. Films switch by nuclei and moving walls.", "That slope's relative changes, against those of coercive fields: the changes are 39% off; 12 of 14 go the right way. This met our marks.", "Barriers have no measured values. Other dopants weren't checked, nor the effects of vacancies.", "VASP's r²SCAN+rVV10 differs by 1% on 6 barriers (of 228 meV per formula unit on average).", "In undoped crystals, on 24 barriers (of 409 meV per formula unit on average), the differences from the RPA are 3% for r²SCAN+rVV10, 4% for r²SCAN, 8% for PBEsol, 4% for LDA and 2% for HSE06.", "The free path is searched twice, the second time harder, and the lower sound one is kept. ", "Our DFT code warns that the Berry phases' mesh is coarse, but 2×2×4 k-points changed 7 polarisations by 0.2% at most.", "Another quasi-random arrangement of the dopants changed 12 uniform barriers by 4% on average, and 19 meV per formula unit at most."], "starting_state": {"r²SCAN+rVV10": {"a_A": 3.338, "c_A": 5.186, "c_over_a": 1.554, "mean_u": 0.3891, "least_and_most_buckling_of_a_column_A": [0.45, 0.68], "volume_per_cation_site_A3": 25.02, "by_element": {"Ga": {"coordination": 3.9, "bond_A": 1.959, "bader_charge_e": 1.64}, "Mg": {"coordination": 3.9, "bond_A": 2.074, "bader_charge_e": 1.7}, "Hf": {"coordination": 3.9, "bond_A": 2.047, "bader_charge_e": 2.32}, "N": {"coordination": 3.9, "bond_A": 2.006, "bader_charge_e": -1.82}}}, "gap_eV": {"r²SCAN+rVV10": 2.12, "HSE06": 2.87}}, "uniform_reversal": {"by the layered hexagonal structure": {"motion": "Each buckled layer flattens, and buckles the other way.", "barrier_meV_per_formula_unit": {"r²SCAN+rVV10": 115.5, "r²SCAN": 126.7, "PBEsol": 102.4, "LDA": 100.9, "HSE06": 121.8}, "polarisation_uC_per_cm2": {"r²SCAN+rVV10": 109.3, "r²SCAN": 110.0, "PBEsol": 109.4, "LDA": 110.7}, "steepest_slope_as_a_field_there_and_back_MV_per_cm": {"r²SCAN+rVV10": [11.3, 12.3], "r²SCAN": [12.0, 13.0], "PBEsol": [9.9, 11.0], "LDA": [10.0, 11.2]}, "reversed_state's_energy_meV_per_formula_unit": {"r²SCAN+rVV10": -1.7, "r²SCAN": -1.0, "PBEsol": -2.2, "LDA": -3.1}, "r²SCAN+rVV10": {"anions'_mean_travel_against_the_cations_A": 1.134, "effective_charge_of_an_anion_over_that_travel_e": -3.01, "images": {"charge_switched_uC_per_cm2": [0.0, 7.7, 17.8, 31.3, 49.6, 75.6, 111.1, 142.1, 167.8, 186.6, 200.5, 210.7, 218.7], "energy_meV_per_formula_unit": [0.0, 5.3, 20.2, 43.8, 73.2, 101.9, 115.3, 105.2, 78.6, 47.3, 20.8, 4.1, -1.7], "largest_force_left_eV_per_A": 0.04}}, "top": {"r²SCAN+rVV10": {"a_A": 3.497, "c_A": 4.523, "c_over_a": 1.293, "mean_u": 0.5, "least_and_most_buckling_of_a_column_A": [-0.01, 0.04], "volume_per_cation_site_A3": 23.95, "by_element": {"Ga": {"coordination": 4.0, "bond_A": 1.999, "bader_charge_e": 1.67}, "Mg": {"coordination": 4.6, "bond_A": 2.134, "bader_charge_e": 1.71}, "Hf": {"coordination": 4.6, "bond_A": 2.095, "bader_charge_e": 2.35}, "N": {"coordination": 4.2, "bond_A": 2.055, "bader_charge_e": -1.85}}}, "gap_eV": {"r²SCAN+rVV10": 1.9, "HSE06": 2.61}}}}, "lowest_free_path_found": {"search": "PET-MAD relaxed 10 paths, towards 1 reversed state. The one that was kept, by its r²SCAN+rVV10 top, began as the route by the layered hexagonal structure, taken by single columns. It has 11 high summits in PET-MAD, of which r²SCAN+rVV10 refined 1.", "barrier_meV_per_formula_unit": {"r²SCAN+rVV10": 71.5, "r²SCAN": 68.5, "PBEsol": 66.3, "LDA": 67.1, "HSE06": 66.5}, "r²SCAN+rVV10": {"barrier_eV_per_cell": 3.43, "barrier_over_the_lowest_uniform_one": 0.62, "columns_at_the_top": {"under a fifth of the way": 7, "on their way": 2, "over four fifths of the way": 15}}, "top": {"r²SCAN+rVV10": {"a_A": 3.366, "c_A": 5.151, "c_over_a": 1.53, "mean_u": 0.5356, "least_and_most_buckling_of_a_column_A": [-0.64, 0.67], "volume_per_cation_site_A3": 25.27, "by_element": {"Ga": {"coordination": 3.8, "bond_A": 1.949, "bader_charge_e": 1.64}, "Mg": {"coordination": 3.9, "bond_A": 2.077, "bader_charge_e": 1.7}, "Hf": {"coordination": 4.0, "bond_A": 2.054, "bader_charge_e": 2.33}, "N": {"coordination": 3.8, "bond_A": 2.002, "bader_charge_e": -1.83}}}, "gap_eV": {"r²SCAN+rVV10": 2.04, "HSE06": 2.78}}}, "changes": {"from": "GaN, stress-free", "the barrier to uniform reversal by the layered hexagonal structure, in meV per formula unit": {"r²SCAN+rVV10": -374.7, "r²SCAN": -368.7, "PBEsol": -365.7, "LDA": -386.1, "HSE06": -367.9, "methods_agree_on_the_sign": "yes"}, "the barrier on the lowest free path found, in meV per formula unit": {"r²SCAN+rVV10": -54.7, "r²SCAN": -51.5, "PBEsol": -52.2, "LDA": -59.5, "HSE06": -49.9, "methods_agree_on_the_sign": "yes"}, "the polarisation that reverses by the layered hexagonal structure, in μC/cm²": {"r²SCAN+rVV10": -24.9, "r²SCAN": -23.5, "PBEsol": -24.3, "LDA": -25.9, "methods_agree_on_the_sign": "yes"}}, "r²SCAN+rVV10_structure_at_the_top_by_the_layered_hexagonal_structure": {"cell_A": [[10.49, 0.0, 0.0], [0.0, 12.113, 0.0], [0.0, 0.0, 9.046]], "fractional_positions": {"Ga": "0.9978 0.0077 0.9882; 0.1639 0.2454 0.9833; 0.9954 0.0036 0.4546; 0.1647 0.2483 0.4593; 0.0033 0.1719 0.7184; 0.1623 0.4090 0.7257; 0.9967 0.6672 0.2189; 0.9974 0.4978 0.4696; 0.9943 0.6601 0.7224; 0.3344 0.1660 0.2307; 0.4967 0.4123 0.2191; 0.5005 0.2491 0.4890; 0.4991 0.9261 0.2132; 0.4991 0.9469 0.7316; 0.8376 0.2441 0.9673; 0.6726 0.9980 0.4731; 0.8380 0.2430 0.4799; 0.6716 0.1703 0.7251; 0.8350 0.4123 0.7166; 0.6655 0.4922 0.9578; 0.8353 0.9146 0.2113; 0.6667 0.4942 0.4885; 0.8344 0.7510 0.4729; 0.6828 0.6585 0.7277", "Mg": "0.0033 0.1646 0.2253; 0.1683 0.4089 0.2173; 0.1664 0.9273 0.2235; 0.1641 0.9324 0.7194; 0.3280 0.0073 0.9675; 0.3355 0.0068 0.4755; 0.3260 0.1693 0.7118; 0.5022 0.4187 0.7256; 0.3307 0.4940 0.9672; 0.3275 0.6599 0.7260; 0.6722 0.0007 0.9737; 0.8373 0.7513 0.9702", "Hf": "0.9989 0.4949 0.9708; 0.1590 0.7603 0.9620; 0.1553 0.7552 0.4801; 0.4981 0.2510 0.9578; 0.5068 0.7532 0.9526; 0.3337 0.6650 0.2162; 0.3292 0.4909 0.4817; 0.5087 0.7554 0.4918; 0.6666 0.1627 0.2268; 0.8271 0.4126 0.2321; 0.6728 0.6628 0.2188; 0.8391 0.9228 0.7312", "N": "0.9860 0.9973 0.2255; 0.1744 0.2418 0.2278; 0.9977 0.1668 0.4758; 0.1538 0.4170 0.4657; 0.9937 0.0147 0.7178; 0.1559 0.2553 0.7159; 0.9980 0.1695 0.9691; 0.1611 0.4087 0.9757; 0.9915 0.5058 0.2168; 0.1601 0.7428 0.2217; 0.9885 0.6601 0.4698; 0.1532 0.9183 0.4698; 0.9958 0.4969 0.7239; 0.1538 0.7455 0.7200; 0.9999 0.6638 0.9723; 0.1530 0.9238 0.9731; 0.3452 0.0044 0.2249; 0.5006 0.2525 0.2207; 0.3368 0.1819 0.4701; 0.5076 0.4128 0.4723; 0.3373 0.0010 0.7192; 0.5132 0.2483 0.7263; 0.3270 0.1780 0.9732; 0.5061 0.4207 0.9726; 0.3406 0.4993 0.2263; 0.5063 0.7559 0.2206; 0.3338 0.6693 0.4674; 0.5154 0.9186 0.4817; 0.3214 0.4930 0.7129; 0.5150 0.7334 0.7216; 0.3335 0.6740 0.9777; 0.5045 0.9170 0.9635; 0.6687 0.9899 0.2256; 0.8327 0.2482 0.2285; 0.6698 0.1652 0.4702; 0.8334 0.4141 0.4724; 0.6696 0.0108 0.7212; 0.8325 0.2529 0.7199; 0.6753 0.1701 0.9815; 0.8259 0.4088 0.9779; 0.6569 0.4934 0.2285; 0.8394 0.7511 0.2248; 0.6744 0.6609 0.4657; 0.8323 0.9123 0.4756; 0.6804 0.5007 0.7198; 0.8366 0.7428 0.7190; 0.6719 0.6548 0.9804; 0.8414 0.9184 0.9663"}}, "run_times": ["one route's r²SCAN+rVV10 relaxations and elastic bands in our DFT code, with starts and steps from PET-MAD (96 atoms): 1,125 s on 8 vCPUs (Intel Xeon).", "a search for paths with PET-MAD, and its r²SCAN+rVV10 saddles in our DFT code, 2 runs (96 atoms): 2,086 to 4,007 s each on 16 vCPUs (AMD EPYC 9R45).", "r²SCAN+rVV10 single points in our DFT code, with a search for lower electronic states and Bader charges (96 atoms): 2,273 s on 16 vCPUs (Intel Xeon).", "the phases, bands and saddle relaxed again in r²SCAN, in our DFT code, with steps from PET-MAD (96 atoms): 1,247 s on 8 vCPUs (Intel Xeon).", "r²SCAN single points in our DFT code, with a search for lower electronic states (96 atoms): 504 s on 16 vCPUs (AMD EPYC).", "the phases, bands and saddle relaxed again in PBEsol, in our DFT code, with steps from PET-MAD (96 atoms): 989 s on 8 vCPUs (Intel Xeon).", "PBEsol single points in our DFT code, with a search for lower electronic states (96 atoms): 95 s on 16 vCPUs (Intel Xeon).", "the phases, bands and saddle relaxed again in LDA, in our DFT code, with steps from PET-MAD (96 atoms): 519 s on 8 vCPUs (AMD EPYC).", "LDA single points in our DFT code, with a search for lower electronic states (96 atoms): 137 s on 16 vCPUs (AMD EPYC).", "HSE06 single points in our DFT code, with a search for lower electronic states (96 atoms): 3,037 s on 16 vCPUs (AMD EPYC).", "r²SCAN+rVV10 single points in our DFT code, with a search for lower electronic states and Berry phases (96 atoms): 624 s on 16 vCPUs (AMD EPYC 9755).", "r²SCAN single points in our DFT code, with a search for lower electronic states and Berry phases (96 atoms): 641 s on 16 vCPUs (AMD EPYC).", "PBEsol single points in our DFT code, with a search for lower electronic states and Berry phases (96 atoms): 210 s on 16 vCPUs (Intel Xeon).", "LDA single points in our DFT code, with a search for lower electronic states and Berry phases (96 atoms): 112 s on 16 vCPUs (AMD EPYC)."]}